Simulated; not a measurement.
{"formula": "V6C5", "space_group": "P3_112", "property": "orbital make-up of the electronic states", "method": {"name": "r²SCAN, with Löwdin's projections of the states", "program": "our DFT code", "known_error": "In our tests on 61 crystals, our DFT code and VASP agreed within 0.05 eV on a centre and 1 point on a share nine times in ten, but another choice of orbitals often changes a share by 10 to 60% of itself, and typically moves a centre by 0.1 eV, or by 0.3 for an early metal's d and 0.7 for a metal's p."}, "notes": ["Our DFT code projects the states on free atoms' orbitals, made orthogonal by Löwdin's method, and our own script averages over energy, so counts and shares are approximate.", "A shell's centre is the mean energy of the middle 80% of its filled states, over all its element's atoms, and its marks are the means around their 10% and 90% points. Its count includes its share of the bonds, so a formally empty shell has one too.", "Energies are from the Fermi level, and states are counted down to −17 eV. A shell may have gaps between its marks, so its centre is a mean and needn't be a level. Weight in a distant band can pull a mark far out, and the centre too.", "Densities of states are of both spins, and are converged to about 5%, except beside narrow peaks and in dips. Those at the Fermi level are averaged over about 0.1 eV, so beside a steep edge they take in its tail.", "The rest of the states lies in shells that aren't named, such as most elements' outer s, or in no orbital, as between the atoms. Most metals' empty p shells aren't projected on, so their neighbours' counts and shares take in part of that weight."], "caution": "The crystal's structure or ground state is in some doubt; see the notes after the results.", "structure": {"cell": {"a": 5.083, "c": 14.3}, "sites": [["V", "6c", 0.1357, 0.2475, 0.4094], ["V", "6c", 0.1108, 0.5843, 0.251], ["V", "6c", 0.4718, 0.2223, 0.2518], ["C", "3a", 0.1078, 0.8922, "1/3"], ["C", "3a", 0.4439, 0.5561, "1/3"], ["C", "3a", 0.7798, 0.2202, "1/3"], ["C", "3b", 0.446, 0.554, "5/6"], ["C", "3b", 0.7797, 0.2203, "5/6"]], "relaxed_in": "r²SCAN", "starting_structure": "a measured one from the Crystallography Open Database"}, "values": {"filled_shells": {"V 3d": {"electrons_per_atom": 3.8, "centre_eV": -3.39, "lower_mark_eV": -7.9, "upper_mark_eV": -0.6}, "C 2p": {"electrons_per_atom": 3.3, "centre_eV": -4.7, "lower_mark_eV": -6.5, "upper_mark_eV": -3.1}}, "states_at_the_fermi_level_per_eV_per_atom": 0.51, "mean_states_per_eV_per_atom_in_ranges_from_the_fermi_level": {"−1.5 to 0 eV": 0.37, "−0.3 to 0 eV": 0.41, "0 to 0.3 eV": 0.47, "0 to 1.5 eV": 0.86}, "shares_at_the_fermi_level_percent": {"V 3d": 93, "C 2p": 5, "the rest": 2}, "states_at_the_fermi_level_per_eV_per_atom_of_its_element": {"V 3d": 0.88, "C 2p": 0.054}}, "ground_state": {"method": "r²SCAN", "program": "our DFT code", "energy_above_hull_meV_per_atom": 0, "magnetic_order": "none"}, "notes_on_the_results": {"notes": ["Within 1.5 eV of the Fermi level the density of states, per eV and atom and averaged over about 0.1 eV, is highest (1.51) at the upper end of that range. Within 1.5 eV of the Fermi level it is lowest (0.27) at −0.45 eV.", "The remaining notes are on the crystal's structure and ground state.", "Learned potentials relaxed some other structures of this formula and put them higher, and DFT didn't calculate them, so one may still be lower."]}, "run_times": {"this_property": ["Our DFT code, r²SCAN single point with density of states (33 atoms, 192 k-points, 1,125-point k-mesh for the density of states): 82 s on 16 vCPUs (AMD EPYC)."]}}